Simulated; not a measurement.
{"material": "amorphous Nb₀.₉Hf₀.₁O₂.₄₅ on Ge₇Sn", "family": "amorphous insulators on silicon, germanium and other cubic channels", "design": {"channel": "Ge7Sn", "host": "Nb", "guest": "Hf", "share": 0.1, "nitrogen": 0}, "what": "one cell of amorphous Nb₀.₉Hf₀.₁O₂.₄₅", "formula": "Hf3Nb26O71", "method": "Quenched from the melt with the learned potential PET-MAD, which also gave the vibrations, and relaxed with its cell in r²SCAN (our DFT code). The gap with vibrations is from one snapshot, so its difference from the gap at rest is noisy. A gap is at Γ. It passes over one filled level for every 20 anions, and up to as many empty ones that are spread over fewer than ten atoms. The number of empty levels that are passed over is 0 in r²SCAN, 0 in HSE06, and in dielectric-dependent PBE0 0 at rest and 1 in the snapshot. So those four gaps may not all end on the same level. With no empty level passed over in each, and the same filled ones, the gaps would be 3.46, 4.46, 5.00 and 4.73 eV. Our DFT code is version 0.2.0, and VASP is version 6.6.1, in our patched build r10. PET-MAD gives forces in two ways, as the gradient of its energy and by a quicker direct prediction, which needn't agree with it. This cell was quenched with the gradient, and the glasses in the method's own check against measurements with the direct forces. The optical permittivity is from r²SCAN in VASP.", "check_against_measurements": {"summary": "This method failed its check, against internal photoemission from one group on 12 channels and photoemission from seven groups on silicon. Between channels, a change in the insulator's conduction edge over the channel's valence edge was 0.68 eV off (root mean square), where 0.5 was allowed and predicting no change gives 0.70. A change of insulator was 0.69 eV off for electrons, against 0.64, and 0.87 for holes, against 0.92. Without silica, both were about twice as far off as predicting no change. Against internal photoemission, the conduction edges of insulators other than silica lay 0.5 eV too low on silicon, on average, and 0.5 eV too high on germanium. Barriers for holes were 0.7 eV too high on average, and Al₂O₃'s and HfO₂'s on silicon 0.9 to 2.3 eV too high. Nine of the alloy channels weren't compared, SiGe among them. The channel's gap, which the barrier for electrons subtracts, is unchecked, as are the density, the permittivity and the bonds.", "properties": {}}, "caveats": ["By our own rule, a cell is partly crystallised if its cations' strongest Bragg peak is over half a perfect crystal's. Glassy ones have 0.15 to 0.4 of it, and some lie between.", "The hybrid's gaps of these glasses can miss those of real films by about 2 eV either way. Silica's is 9.9 eV against a measured 8.9 (Afanas'ev and Stesmans, 2000)."], "quench_ps": 14.1, "partly_crystallised": false, "density_g_cm3": 4.493, "optical_permittivity_zz": 4.439, "gap_ev": {"r2scan": 3.457, "hse06": 4.457, "dielectric_dependent_pbe0": 5.0, "dielectric_dependent_pbe0_with_vibrations": 4.873}, "cations": {"Hf": {"anions_around": 6.0, "median_bond_angstrom": 2.061}, "Nb": {"anions_around": 5.5, "median_bond_angstrom": 1.943}}, "largest_force_left_ev_angstrom": 0.036, "structure_from_learned_potential": {"lattice_angstrom": [[11.515, 0.0, 0.0], [0.0, 11.515, 0.0], [0.0, 0.0, 11.515]], "sites_fractional": [["O", 0.5186, 0.418, 0.7275], ["Nb", 0.4652, 0.4405, 0.3852], ["Nb", 0.1345, 0.8874, 0.8509], ["O", 0.0331, 0.8953, 0.382], ["Nb", 0.2015, 0.9224, 0.416], ["O", 0.2089, 0.0303, 0.8349], ["O", 0.7269, 0.0169, 0.7652], ["Nb", 0.4131, 0.2934, 0.7013], ["O", 0.9993, 0.2105, 0.0069], ["O", 0.8984, 0.4271, 0.4304], ["Nb", 0.1938, 0.3041, 0.282], ["O", 0.4025, 0.7396, 0.0629], ["O", 0.6227, 0.9189, 0.116], ["O", 0.0477, 0.1572, 0.7373], ["O", 0.3319, 0.485, 0.9811], ["Nb", 0.9373, 0.7837, 0.3118], ["O", 0.771, 0.6793, 0.5109], ["O", 0.0124, 0.336, 0.2498], ["Nb", 0.6819, 0.6743, 0.3408], ["O", 0.6545, 0.6593, 0.1897], ["O", 0.0545, 0.6591, 0.3736], ["Nb", 0.9901, 0.5104, 0.3155], ["O", 0.6416, 0.0397, 0.5466], ["O", 0.2229, 0.7799, 0.4752], ["O", 0.8221, 0.7606, 0.7323], ["O", 0.2641, 0.2352, 0.6439], ["O", 0.8502, 0.6389, 0.0215], ["O", 0.1518, 0.2609, 0.4395], ["O", 0.804, 0.3432, 0.1141], ["Nb", 0.9341, 0.9109, 0.0331], ["O", 0.7539, 0.2609, 0.5835], ["O", 0.2531, 0.7799, 0.8728], ["O", 0.5746, 0.0133, 0.3311], ["O", 0.1488, 0.472, 0.3585], ["O", 0.516, 0.8917, 0.6347], ["O", 0.1928, 0.3529, 0.1168], ["Nb", 0.3065, 0.6537, 0.9714], ["O", 0.9969, 0.524, 0.1515], ["Nb", 0.5722, 0.0094, 0.7264], ["O", 0.2078, 0.1453, 0.2396], ["O", 0.4595, 0.2955, 0.0781], ["O", 0.2338, 0.92, 0.2573], ["O", 0.7984, 0.0938, 0.3681], ["Nb", 0.1207, 0.1847, 0.5794], ["Nb", 0.5255, 0.9318, 0.4591], ["O", 0.516, 0.9576, 0.8758], ["O", 0.4426, 0.3731, 0.5246], ["Nb", 0.7979, 0.1034, 0.5246], ["Nb", 0.8856, 0.3581, 0.5739], ["O", 0.3858, 0.9708, 0.078], ["Nb", 0.1094, 0.1648, 0.8853], ["O", 0.3843, 0.2701, 0.8569], ["O", 0.9732, 0.7916, 0.1571], ["Nb", 0.4498, 0.569, 0.6986], ["O", 0.1557, 0.0359, 0.5318], ["O", 0.4156, 0.6372, 0.8373], ["Nb", 0.9594, 0.349, 0.0874], ["O", 0.3484, 0.3401, 0.3034], ["O", 0.6022, 0.7407, 0.9617], ["O", 0.6633, 0.165, 0.1397], ["O", 0.8712, 0.0083, 0.1416], ["O", 0.1326, 0.5546, 0.6037], ["Nb", 0.2427, 0.0247, 0.1236], ["Nb", 0.1434, 0.4627, 0.7363], ["O", 0.0189, 0.7723, 0.9338], ["O", 0.6016, 0.5444, 0.4001], ["Hf", 0.7149, 0.025, 0.2265], ["O", 0.1672, 0.6421, 0.0601], ["Nb", 0.6203, 0.3217, 0.1304], ["Nb", 0.7518, 0.6356, 0.6609], ["O", 0.9514, 0.1984, 0.53], ["Hf", 0.8777, 0.9192, 0.7626], ["Nb", 0.6945, 0.6068, 0.9878], ["Nb", 0.016, 0.6107, 0.9942], ["O", 0.3624, 0.561, 0.3667], ["O", 0.1257, 0.9478, 0.0429], ["O", 0.0507, 0.8689, 0.7188], ["O", 0.7119, 0.5729, 0.8373], ["Nb", 0.5146, 0.8698, 0.0159], ["O", 0.582, 0.3592, 0.2769], ["O", 0.8131, 0.881, 0.9395], ["Nb", 0.3175, 0.3247, 0.0037], ["O", 0.2422, 0.1604, 0.0131], ["O", 0.8344, 0.4891, 0.6578], ["O", 0.9868, 0.0008, 0.8904], ["O", 0.5882, 0.643, 0.6518], ["Hf", 0.2204, 0.607, 0.463], ["O", 0.0361, 0.3577, 0.6557], ["O", 0.566, 0.7856, 0.4037], ["O", 0.7852, 0.842, 0.3169], ["O", 0.971, 0.45, 0.956], ["O", 0.3688, 0.9639, 0.4485], ["O", 0.8756, 0.9842, 0.5979], ["O", 0.6266, 0.4649, 0.0403], ["O", 0.5018, 0.1546, 0.6922], ["O", 0.163, 0.3184, 0.8653], ["O", 0.8542, 0.624, 0.3092], ["O", 0.3029, 0.4478, 0.7249], ["O", 0.3538, 0.6199, 0.584], ["O", 0.1134, 0.5742, 0.8496]]}, "structure_after_r2scan": {"lattice_angstrom": [[11.281, -0.015, -0.013], [-0.015, 11.574, 0.082], [-0.013, 0.082, 11.569]], "sites_fractional": [["O", 0.525, 0.4245, 0.7083], ["Nb", 0.4631, 0.437, 0.3824], ["Nb", 0.1421, 0.8881, 0.854], ["O", 0.0256, 0.893, 0.3843], ["Nb", 0.1958, 0.9225, 0.419], ["O", 0.2153, 0.032, 0.8346], ["O", 0.7292, 0.0174, 0.7624], ["Nb", 0.4159, 0.2983, 0.6957], ["O", 0.9973, 0.2082, 0.0011], ["O", 0.8912, 0.4245, 0.4307], ["Nb", 0.1887, 0.3066, 0.2772], ["O", 0.408, 0.7369, 0.0686], ["O", 0.6279, 0.9178, 0.1159], ["O", 0.0454, 0.1544, 0.7351], ["O", 0.3323, 0.4833, 0.9926], ["Nb", 0.9334, 0.7804, 0.3128], ["O", 0.7802, 0.6829, 0.5069], ["O", 0.007, 0.3354, 0.2515], ["Nb", 0.6745, 0.6727, 0.3416], ["O", 0.6391, 0.6594, 0.194], ["O", 0.0465, 0.655, 0.3761], ["Nb", 0.9822, 0.507, 0.3133], ["O", 0.6395, 0.0388, 0.5469], ["O", 0.2183, 0.7782, 0.4729], ["O", 0.8286, 0.7609, 0.7307], ["O", 0.2634, 0.2371, 0.647], ["O", 0.849, 0.6391, 0.0213], ["O", 0.1584, 0.2588, 0.4361], ["O", 0.8095, 0.343, 0.1103], ["Nb", 0.9369, 0.9096, 0.0343], ["O", 0.7526, 0.2572, 0.591], ["O", 0.2635, 0.7827, 0.8804], ["O", 0.5741, 0.0087, 0.3335], ["O", 0.1447, 0.4721, 0.3572], ["O", 0.5088, 0.8953, 0.6391], ["O", 0.1762, 0.3488, 0.1078], ["Nb", 0.3112, 0.6511, 0.9773], ["O", 0.9984, 0.5233, 0.1495], ["Nb", 0.5705, 0.0113, 0.7278], ["O", 0.2117, 0.1498, 0.2351], ["O", 0.461, 0.2908, 0.0776], ["O", 0.2273, 0.925, 0.2604], ["O", 0.8004, 0.0921, 0.3702], ["Nb", 0.12, 0.1856, 0.5766], ["Nb", 0.5229, 0.9289, 0.4629], ["O", 0.5169, 0.9596, 0.8776], ["O", 0.4352, 0.3598, 0.5168], ["Nb", 0.7981, 0.1029, 0.5263], ["Nb", 0.882, 0.359, 0.5772], ["O", 0.3895, 0.9708, 0.0833], ["Nb", 0.1091, 0.1617, 0.8812], ["O", 0.3903, 0.2835, 0.8549], ["O", 0.9741, 0.7896, 0.1595], ["Nb", 0.4527, 0.5752, 0.6983], ["O", 0.1515, 0.0359, 0.5336], ["O", 0.418, 0.6299, 0.8421], ["Nb", 0.9694, 0.3478, 0.0817], ["O", 0.3459, 0.3513, 0.2854], ["O", 0.6045, 0.7429, 0.9581], ["O", 0.6657, 0.1641, 0.1446], ["O", 0.875, 0.0046, 0.1435], ["O", 0.1277, 0.5527, 0.6066], ["Nb", 0.2448, 0.0264, 0.1261], ["Nb", 0.1427, 0.4624, 0.7416], ["O", 0.0228, 0.7727, 0.9362], ["O", 0.6001, 0.54, 0.4074], ["Hf", 0.7165, 0.0226, 0.2299], ["O", 0.1689, 0.6452, 0.065], ["Nb", 0.6252, 0.3208, 0.1305], ["Nb", 0.7558, 0.6406, 0.6561], ["O", 0.9517, 0.2024, 0.526], ["Hf", 0.8825, 0.9196, 0.7623], ["Nb", 0.6921, 0.6049, 0.9817], ["Nb", 0.0176, 0.612, 0.9956], ["O", 0.361, 0.5599, 0.3739], ["O", 0.1278, 0.9491, 0.0425], ["O", 0.0584, 0.8682, 0.7219], ["O", 0.7102, 0.5717, 0.8339], ["Nb", 0.5177, 0.8692, 0.0167], ["O", 0.5862, 0.3611, 0.2749], ["O", 0.8151, 0.8816, 0.9388], ["Nb", 0.3184, 0.3217, 0.0014], ["O", 0.2448, 0.1599, 0.0099], ["O", 0.8337, 0.4913, 0.6566], ["O", 0.9906, 0.0004, 0.8893], ["O", 0.5903, 0.6577, 0.6524], ["Hf", 0.2141, 0.6061, 0.465], ["O", 0.0346, 0.356, 0.6579], ["O", 0.5598, 0.7821, 0.4107], ["O", 0.7781, 0.8384, 0.3145], ["O", 0.9735, 0.4521, 0.9522], ["O", 0.3643, 0.9654, 0.4501], ["O", 0.8803, 0.9852, 0.5977], ["O", 0.6245, 0.4644, 0.0392], ["O", 0.5033, 0.1586, 0.6954], ["O", 0.1626, 0.3175, 0.8615], ["O", 0.8469, 0.6196, 0.3021], ["O", 0.3041, 0.4496, 0.7231], ["O", 0.3506, 0.623, 0.5873], ["O", 0.1232, 0.5767, 0.854]]}, "run_times": ["r²SCAN and HSE06 on the channel's crystal in our DFT code (8 atoms): 55 s on 16 vCPUs (Intel Xeon).", "melt and quench of the insulator on the channel with PET-MAD, 10 runs (235 atoms): 581 to 1,154 s each on 16 vCPUs (AMD EPYC, Intel Xeon).", "r²SCAN relaxation of the stack in our DFT code, 10 runs (235 atoms): 431 to 1,075 s each on 16 vCPUs (AMD EPYC, Intel Xeon).", "melt, quench and vibrations of the glass with PET-MAD, on its energy's gradient, 6 runs (100 atoms): 2,597 to 3,628 s each on 4 vCPUs (AMD EPYC, Intel Xeon).", "r²SCAN relaxation of the glass in our DFT code, 6 runs (100 atoms): 145 to 1,783 s each on 16 vCPUs (AMD EPYC, Intel Xeon).", "levels of the glass in our DFT code, once with HSE06 and twice with dielectric-dependent PBE0, 6 runs (100 atoms): 257 to 800 s each on 16 vCPUs (AMD EPYC, Intel Xeon)."]}